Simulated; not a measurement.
{"formula": "AlP", "space_group": "F-43m", "property": "the elastic constants, and the bulk, shear and Young's moduli, in a hybrid", "method": {"name": "small strains in a hybrid, starting from the crystal as relaxed in r²SCAN0", "program": "dft", "run_in": "r²SCAN0", "as_run": ["The DFT code strained the relaxed crystal in r²SCAN0. Its stresses are corrected for a coarse k-mesh by runs of r²SCAN."], "in_general": "The crystal is strained slightly along each independent direction, in the hybrid that relaxed it and its own magnetic order. Each cell's atoms are relaxed on a coarse k-mesh, and r²SCAN's change of stress on a fine one corrects for that, except in a magnetic or correlated insulator, or where a strain nearly closes r²SCAN's gap. The moduli are Hill's means at 0 K. The DFT code relaxes the crystal and each strained cell's atoms, and gives the stresses. Our own scripts combine them and fit the constants."}, "notes": ["The DFT code strained the relaxed crystal in r²SCAN0. Its stresses are corrected for a coarse k-mesh by runs of r²SCAN."], "structure": {"cell": {"a": 5.463}, "sites": [["Al", "4a", 0, 0, 0], ["P", "4c", 0.25, 0.25, 0.25]], "relaxed_in": "r²SCAN0", "starting_structure": "a measured one from the Crystallography Open Database"}, "values": {"bulk_modulus_in_GPa": 95, "shear_modulus_in_GPa": 54, "Young's_modulus_in_GPa": 136}, "notes_on_the_results": {"notes": ["Elastic constants in GPa (atoms relaxed under strains of about 1%): C₁₁ = 144, C₁₂ = 70.3, C₄₄ = 69.4.", "A polycrystal, by Hill's mean: bulk modulus 94.8 GPa, shear modulus 53.8 GPa, Young's modulus 136 GPa, Poisson's ratio 0.26.", "Held at the hybrid's lattice and not its own, and with its atoms relaxed, r²SCAN gives a bulk modulus of 93.7 GPa and a shear modulus of 51.7 GPa."]}, "run_times": {"this_calculation": ["r²SCAN relaxation in a fixed cell for the elastic constants, 3 runs (2 atoms, 432 k-points): from 4 s (1 step) to 8 s (3 steps) on 4 vCPUs (AMD EPYC), summing to 18 s.", "r²SCAN0 relaxation in a fixed cell for the elastic constants, 2 runs (2 atoms, 5×5×5 k-mesh, 2 steps): 17 s each on 16 vCPUs (Intel Xeon).", "r²SCAN single point for the elastic constants, 4 runs (2 atoms): from 1 s (5×5×5 k-mesh) to 2 s (432 k-points) on 4 vCPUs (AMD EPYC), summing to 6 s.", "Together these used 11 vCPU-minutes."]}}